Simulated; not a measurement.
{"material": "amorphous Sb₃₈Se₅₇S₅", "nominal_atomic_percent": {"S": 5.0, "Sb": 38.0, "Se": 57.0}, "how_its_cells_were_made": "A learned potential (a NEP) cooled 6 melts of about 100 atoms (starting temperature 1200 K) at 0.7 to 6.3 K/ps, under 0.3 GPa, and another, PET-MAD, annealed them. VASP, in r²SCAN+rVV10 without spin, then relaxed each glass's atoms and volume at 0 K. The melts were cooled under a load, which was chosen to bring six trial glasses near their measured densities. So fast a quench leaves more disorder than a real glass has, and the composition may really crystallise or unmix.", "cell": "Number 4 of 6. One cell's values scatter about the glass's.", "atoms_in_the_cell": {"S": 5, "Sb": 38, "Se": 57}, "structure": {"method": "A learned potential's quench, last relaxed in r²SCAN+rVV10 by our DFT code.", "cubic_cell_side_angstrom": 14.412, "positions_angstrom": {"S": [[2.78, 7.43, 4.17], [0.32, 1.97, 1.46], [1.69, 8.77, 13.27], [12.98, 1.93, 8.74], [0.4, 9.23, 2.52]], "Sb": [[7.41, 3.91, 11.47], [8.77, 8.73, 0.2], [0.23, 2.29, 6.92], [6.24, 12.25, 4.79], [5.91, 0.88, 0.31], [5.1, 7.14, 3.04], [3.89, 5.32, 10.94], [8.84, 12.62, 12.66], [0.05, 10.07, 0.14], [10.38, 9.4, 11.43], [9.43, 0.2, 1.38], [9.09, 9.18, 8.04], [6.74, 7.74, 11.0], [12.61, 13.27, 6.17], [0.21, 6.89, 12.45], [12.94, 0.71, 2.54], [6.47, 3.3, 7.56], [4.4, 10.48, 7.73], [11.47, 11.49, 2.51], [13.38, 13.45, 10.15], [0.98, 13.64, 13.57], [5.05, 11.82, 13.14], [13.59, 3.49, 14.29], [4.68, 3.04, 3.33], [10.91, 5.57, 3.4], [9.33, 1.48, 5.83], [3.24, 13.84, 6.38], [14.32, 3.16, 10.52], [8.55, 8.44, 4.45], [3.58, 13.62, 10.02], [1.02, 8.77, 8.36], [8.04, 4.8, 1.22], [3.2, 4.52, 6.6], [2.83, 9.87, 3.64], [12.31, 6.58, 9.2], [1.15, 7.01, 1.69], [9.88, 2.12, 9.38], [0.31, 6.09, 5.64]], "Se": [[9.77, 6.69, 12.28], [5.37, 9.82, 5.22], [4.23, 9.16, 1.57], [6.77, 6.97, 0.53], [5.87, 5.73, 9.32], [13.98, 5.57, 3.17], [10.99, 2.26, 1.78], [13.17, 11.72, 8.17], [1.39, 4.58, 13.43], [5.11, 3.65, 12.58], [14.04, 8.53, 6.14], [7.33, 9.95, 12.81], [4.0, 2.63, 8.25], [0.25, 11.85, 11.79], [13.28, 11.49, 4.45], [8.26, 5.11, 3.79], [9.8, 14.38, 7.96], [7.37, 1.34, 2.47], [10.4, 5.82, 0.81], [9.5, 3.66, 7.21], [13.33, 1.67, 12.36], [3.4, 11.06, 10.21], [5.82, 12.81, 7.35], [0.68, 6.28, 9.03], [10.0, 13.33, 3.62], [13.27, 7.24, 0.19], [3.66, 1.62, 1.31], [12.79, 8.79, 10.63], [11.04, 10.08, 13.81], [9.97, 0.62, 12.07], [2.38, 3.05, 4.57], [6.76, 9.77, 9.22], [8.45, 10.31, 2.15], [6.58, 13.22, 11.53], [8.86, 2.34, 13.24], [0.52, 0.07, 5.58], [4.3, 5.05, 1.69], [12.42, 4.99, 6.4], [4.34, 7.69, 11.96], [7.25, 1.84, 9.87], [9.51, 6.45, 9.91], [11.09, 8.06, 4.03], [4.04, 13.43, 3.95], [9.04, 10.65, 5.85], [12.48, 13.26, 0.73], [10.28, 12.0, 10.6], [3.46, 8.06, 7.87], [12.35, 4.79, 11.11], [8.51, 7.05, 6.83], [6.73, 1.22, 5.9], [1.27, 0.23, 9.44], [3.48, 14.15, 12.6], [5.45, 5.09, 5.53], [2.2, 11.49, 6.73], [1.96, 11.86, 0.73], [6.07, 12.76, 0.93], [12.78, 2.93, 5.26]]}}, "density": {"method": "The volume that VASP's r²SCAN+rVV10 gave after the learned potential's quench.", "known_error": "It was about 4% under the measured density in 32 chalcogenide glasses and films.", "g_per_cm3": 5.15}, "thermal_conductivity": {"method": "Calculated by the harmonic theory of Allen and Feldman, in r²SCAN+rVV10 without spin, by our plane-wave PAW DFT code. That relaxed the cell's atoms again at its volume, to 0.003 eV/Å, and found its force constants by perturbation theory, at 300 eV and Γ. They were interpolated to 4×4×4 wavevectors. The long-ranged forces of the Born charges are left out in this cell, where the filled and empty levels at that k-point, which may be a defect's, lie within 0.5 eV, and the levels there are smeared by 0.05 eV. A mode's diffusivity sums its couplings to the others by the heat flux, and we gave that sum's delta function a Gaussian's standard deviation of 0.33 meV, which is four spacings of the lower half of the modes. The modes have Bose–Einstein statistics, and the structure is frozen at every temperature. Anharmonicity, the long free paths of sound waves, any electrons' heat and a film's interfaces are left out.", "known_error": "It usually reads low, and it failed its check on changes. For about 35 chalcogenide glasses and films at room temperature, it gave a median of about 0.75 of the measured value, and 0.6 to 1.15 for eight in ten. Most bulk selenides read about 0.7, as did Ge₂Sb₂Te₅, the best-measured film, while one laboratory's films and two Te-rich glasses mostly read high. It followed the changes among bulk Ge–Ga–Se glasses, but among like tellurides it did worse than assuming none. Other temperatures are unchecked, and many such glasses soften or crystallise below 600 K.", "cautions": ["Some of these results are doubtful; see the notes after them."], "at_300_k_w_per_m_k": 0.169, "along_x_y_and_z_at_300_k_w_per_m_k": [0.176, 0.16, 0.172], "by_temperature_w_per_m_k": {"100 K": 0.154, "150 K": 0.163, "200 K": 0.166, "250 K": 0.168, "300 K": 0.169, "400 K": 0.17, "500 K": 0.171, "600 K": 0.171}, "notes_on_the_results": {"cautions": ["In this cell, some interpolated modes away from Γ are imaginary, and are left out.", "In this cell, halving or doubling the Gaussian changes the value at 300 K by 13%.", "In this cell, halving or doubling the Gaussian changes the value at 100 K by 14%."]}}, "notes_on_the_results": {"remarks": ["3 of the 6 melts showed Bragg peaks at first, and ended amorphous only when cooled again, faster."]}, "run_times": ["r²SCAN+rVV10 relaxation, perturbation theory and Allen–Feldman sums in our DFT code (100 atoms): 959 s on 16 vCPUs (AMD EPYC)."]}